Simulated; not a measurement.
{"formula": "Mg3As2", "space_group": "P-3m1", "property": "Bader charges", "method": {"name": "r²SCAN, with Bader's analysis of the density", "program": "our DFT code", "known_error": "In our tests on over 100 crystals, our DFT code's and VASP's mean charges of an element differed by 0.01 e in the median, and by about 0.3 e at most, in perchlorates, where our DFT code's match a calculation with all the electrons."}, "notes": ["Sites are numbered by element in the order of the structure's list, and are given only where an element's atoms differ by 0.05 e or more.", "A Bader charge is not an oxidation state: in a salt it's usually smaller, and in an alloy it also counts how the atoms share the space.", "Our own script averages the atoms' charges, and gives any maximum of the density on a bond between two like atoms of a non-metal or metalloid to those atoms.", "The remaining notes are on the crystal's structure and ground state.", "A real form can lie above another if it is made at high pressure or temperature. DFT can also misrank two forms, as r²SCAN puts rutile above anatase, and hcp Co above bcc.", "The gap in r²SCAN is typically 20 to 30% too narrow, by our tests."], "caution": "The crystal's structure or ground state is in some doubt; see the notes after the results.", "structure": {"cell": {"a": 4.261, "c": 6.734}, "sites": [["Mg", "1a", 0, 0, 0], ["Mg", "2d", "1/3", "2/3", 0.3579], ["As", "2d", "1/3", "2/3", 0.7669]], "relaxed_in": "r²SCAN", "starting_structure": "a calculated one from the Materials Project"}, "values": {"mean_charges_e": {"Mg": 1.62, "As": -2.43}, "charges_of_unlike_sites_e": {"Mg1": 1.65, "Mg2": 1.6}, "mean_basin_volumes_Å3": {"Mg": 6.7, "As": 42.9}}, "ground_state": {"method": "r²SCAN", "program": "our DFT code", "energy_above_hull_meV_per_atom": 31, "magnetic_order": "none"}, "notes_on_the_results": {"notes": ["The remaining notes are on the crystal's structure and ground state.", "The crystal lies 31 meV per atom above another structure of this formula, a measured one (COD 1011347) in space group Ia-3."]}, "run_times": {"this_property": ["Our DFT code, r²SCAN single point with Bader charges (5 atoms, 450 k-points): 9 s on 4 vCPUs (AMD EPYC)."]}}